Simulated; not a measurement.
{"formula": "Cr23C6", "space_group": "Fm-3m", "property": "relaxed structure and ground state", "method": {"name": "PBE", "program": "VASP 6.6.1", "in_general": "The crystal is relaxed with density functional theory in VASP, a plane-wave PAW code, using PBE, a GGA functional, with spin. DFT starts from a learned potential's guess (PET-MAD or PET-OMat) where that lies near the starting structure, and from the starting structure too where the guess goes far. A few collinear magnetic orders are tried wherever a moment survives, and the relaxation keeps the starting symmetry unless such an order lowers it. All this is at 0 K, for perfectly ordered crystals, without zero-point energy, spin–orbit coupling, a Hubbard U or long-range dispersion forces. VASP gives the energies, forces and stresses, and our own optimiser moves the atoms and the cell, with the stress corrected for the finite cutoff."}, "structure": {"cell": {"a": 10.547}, "sites": [["Cr", "4a", 0, 0, 0], ["Cr", "8c", 0.25, 0.25, 0.25], ["Cr", "32f", 0.3813, 0.3813, 0.3813], ["Cr", "48h", 0, 0.1697, 0.1697], ["C", "24e", 0.2767, 0, 0]], "relaxed_in": "PBE", "starting_structure": "a measured one from the Crystallography Open Database", "before_relaxation": {"space_group": "Fm-3m", "cell": {"a": 10.65}, "sites": [["Cr", "4a", 0, 0, 0], ["Cr", "8c", 0.25, 0.25, 0.25], ["Cr", "32f", 0.3809, 0.3809, 0.3809], ["Cr", "48h", 0, 0.1699, 0.1699], ["C", "24e", 0.2765, 0, 0]]}}, "values": {"volume_Å3_per_atom": 10.11, "density_g_per_cm3": 7.18, "formation_energy_eV_per_atom": -0.076, "band_gap_eV": 0.0, "magnetic_order": "none"}, "measured": ["Measured at an unlisted temperature: a = 10.650 Å (Bowman et al., Acta Crystallographica B 28, 3102, 1972; COD 2107332). The relaxed volume is 2.9% smaller. In the measured cell, the relaxed fractional coordinates put every atom within 0.01 Å of its measured place."], "notes_on_the_results": {"notes": ["Relaxed Cr₂₃C₆: space group Fm-3m, 29 atoms in the primitive cell, 10.11 Å³ per atom, 7.18 g/cm³", "Neighbours: Cr1 has 12 Cr at 2.53 Å [cuboctahedron]. Cr2 has 16 Cr (4 at 2.40 and 12 at 2.90 Å). Cr3 has 3 C at 2.09 Å and 10 Cr (1 at 2.40, 3 at 2.50 and 6 at 2.61 Å). Cr4 has 2 C at 2.12 Å (154° apart) and 12 Cr at 2.40 to 2.90 Å. C has 8 Cr (4 at 2.09 and 4 at 2.12 Å) [CCr₈ square antiprism].", "Formation energy: −0.076 eV per atom, from antiferromagnetic bcc Cr (space group Im-3m) and graphite (space group P6_3/mmc).", "Magnetism: no moments. No lower state came from starting with parallel or opposed spins.", "Band gap (PBE): none, so it is a metal. The density of states at the Fermi level, averaged over about 0.1 eV, is 0.70 per eV per atom."]}, "run_times": {"this_calculation": ["The learned potential PET-OMat, first guess at the structure, which DFT may not use (29 atoms): 7 s on 4 vCPUs (Intel Xeon).", "VASP, PBE single point, 16 runs: from 2.5 min (29 atoms, 16 k-points, spin-polarised, light settings) to 82 min (29 atoms, 5×5×5 k-mesh, spin-polarised, light settings) on 32 vCPUs, summing to 4.4 h.", "The learned potential PET-OMat, finite-difference Hessian to precondition DFT's relaxation, 3 runs (29 atoms): 10 to 14 s each on 4 vCPUs (AMD EPYC), summing to 36 s.", "VASP, PBE relaxation, 3 runs (29 atoms, 4×4×4 k-mesh): from 4.6 min (2 steps) to 49 min (spin-polarised, 6 steps) on 32 vCPUs (AMD EPYC), summing to 80 min.", "VASP, PBE single point with band energies (29 atoms, 6×6×6 k-mesh, bands at 32 k-points): 7.7 min on 32 vCPUs (Intel Xeon).", "Together these used 187 vCPU-hours."]}}